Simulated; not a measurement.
{"formula": "CaCuRhF6", "space_group": "P4_2nm", "property": "band gap", "method": {"name": "HSE06, without phonons or spin–orbit coupling, but for the values that name the coupling", "program": "dft", "known_error": "In our tests on 13 compounds of Ru, Rh or Os without moments, to which it gave under 2.3 eV, HSE06's gap was always wider than the measured one, by 0.35 eV on average."}, "structure": {"cell": {"a": 4.928, "c": 9.941}, "sites": [["Ca", "2a", 0, 0, 0], ["Cu", "2a", 0, 0, 0.3288], ["Rh", "2a", 0, 0, 0.6678], ["F", "4c", 0.1813, 0.1813, 0.5086], ["F", "4c", 0.1981, 0.1981, 0.8174], ["F", "4c", 0.21, 0.21, 0.1728]], "relaxed_in": "r²SCAN", "starting_structure": "a calculated one from the Alexandria database"}, "values": {"band_gap_eV": 1.7, "gap_type": "direct", "valence_top_at": "A", "conduction_bottom_at": "A", "least_direct_gap_eV": 1.7, "band_gap_with_spin_orbit_eV": 1.7}, "ground_state": {"method": "r²SCAN", "program": "dft", "energy_above_hull_meV_per_atom": 128, "band_gap_eV": 0.72, "magnetic_order": "none"}, "notes_on_the_results": {"notes": ["Spin–orbit coupling doesn't change the gap in r²SCAN on this structure, and so is taken not to change HSE06's."]}, "run_times": {"this_property": ["HSE06 single point (18 atoms, 64 k-points): 25 s on 16 vCPUs (AMD EPYC).", "r²SCAN+SOC single point with band energies (18 atoms, 64 k-points, with a search for the band edges over many further k-points): 66 s on 16 vCPUs (AMD EPYC).", "Together these used 24 vCPU-minutes.", "Of these, the runs added for a study of the band edges with spin–orbit coupling (methods run: r²SCAN+SOC) used 18 vCPU-minutes.", "A calculation may also rest on runs that weren't added for it."]}}